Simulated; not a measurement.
{"formula": "Ag2RuF6", "space_group": "P4_2/mnm", "property": "magnetic ground state among collinear orders", "method": {"name": "r²SCAN", "program": "dft", "known_error": "On insulators without a U in our tests, it told rightly whether a magnet has a net moment or is an antiferromagnet in 124 of 135, missed measured ordered moments by 0.4 μB on average, and gave an order to 9 of 22 that really have none. Its competing phases and elements may have used one too. Put on one zero, their energies agreed within 0.13 meV per atom in nine of ten, but about one magnetic run in fifty ended in another state."}, "notes": ["The moments are spins alone, and a site's is that within a sphere whose radius is about 0.4 of its atom's shortest bond. That holds only a third to three quarters of a 4d or 5d ion's spin.", "A label such as F1 counts that element's sites, in the structure's order."], "caution": "Some of these results are doubtful; see the notes after them.", "structure": {"cell": {"a": 5.153, "c": 10.57}, "sites": [["Ag", "4e", 0, 0, 0.3356], ["Ru", "2a", 0, 0, 0], ["F", "4f", 0.2596, 0.2596, 0], ["F", "8j", 0.3202, 0.3202, 0.3627]], "relaxed_in": "r²SCAN", "starting_structure": "a calculated one from the Open Quantum Materials Database"}, "values": {"magnetic_order": "ferromagnetic", "kind_of_order_is_decided_in_this_method": false, "net_moment_μB_per_formula_unit": 2.0, "magnetisation_T": 0.17, "site_moments_μB": {"Ru": 1.16, "F1": 0.1, "F2": 0.03}, "list_of_orders": [{"order": "spins opposed in half of the Ru–Ru pairs at 5.15 Å and half at 6.42 Å", "energy_meV_per_magnetic_atom": -0.1}, {"order": "spins opposed in none of the Ru–Ru pairs at 5.15 Å and all at 6.42 Å", "energy_meV_per_magnetic_atom": 0.0}, {"order": "spins opposed in none of the Ru–Ru pairs at 5.15 Å and half at 6.42 Å", "energy_meV_per_magnetic_atom": 0.0}, {"order": "parallel spins", "energy_meV_per_magnetic_atom": 0}, {"order": "spins opposed in all of the Ru–Ru pairs at 5.15 Å and half at 6.42 Å", "energy_meV_per_magnetic_atom": 0.3}]}, "ground_state": {"method": "r²SCAN", "program": "dft", "energy_above_hull_meV_per_atom": 0}, "notes_on_the_results": {"notes": ["By their coarse meshes of k-points, the list's energies can be several meV off.", "The lowest orders that were compared lie within 1 meV per magnetic atom of each other, so in this method the crystal would order only below about 10 K, if at all, unless other pairs of spins couple more strongly.", "The magnetic order is undecided, since the lowest states are too close to rank with confidence. One of them has opposed spins and no net moment, and the values are for another.", "This is the lowest state found from six collinear starts. The list's distances and energies, per Ru, are from rougher runs with fewer k-points, on the structure relaxed from parallel spins. The differences below zero are too small for those runs to tell, and weren't followed up. The gap depends on the order: in r²SCAN and on the same k-points, another state, with opposed spins and no net moment, has a gap that is 0.09 eV wider. The list leaves out the state without moments, which lies at +1012.", "Without a U, the gap in r²SCAN of a compound with moments on an open d shell can be several times too narrow.", "The ground state leaves out spin–orbit coupling, which is strong on Ru, and can change or remove the moments, and with them the order and any gap."]}}